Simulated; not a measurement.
{"formula": "Hf2ZrCu", "space_group": "P4/mmm", "property": "orbital make-up of the electronic states", "method": {"name": "r²SCAN, with Löwdin's projections of the states", "program": "our DFT code", "known_error": "In our tests on 61 crystals, our DFT code and VASP agreed within 0.05 eV on a centre and 1 point on a share nine times in ten, but another choice of orbitals often changes a share by 10 to 60% of itself, and typically moves a centre by 0.1 eV, or by 0.3 for an early metal's d and 0.7 for a metal's p."}, "notes": ["Our DFT code projects the states on free atoms' orbitals, made orthogonal by Löwdin's method, and our own script averages over energy, so counts and shares are approximate.", "A shell's centre is the mean energy of the middle 80% of its filled states, over all its element's atoms, and its marks are the means around their 10% and 90% points. Its count includes its share of the bonds, so a formally empty shell has one too.", "Energies are from the Fermi level, and states are counted down to −12 eV, or −17 for Hf 5d and Zr 4d. A shell may have gaps between its marks, so its centre is a mean and needn't be a level. Weight in a distant band can pull a mark far out, and the centre too.", "Densities of states are of both spins, and are converged to about 5%, except beside narrow peaks and in dips. Those at the Fermi level are averaged over about 0.1 eV, so beside a steep edge they take in its tail.", "The rest of the states lies in shells that aren't named, such as most elements' outer s, or in no orbital, as between the atoms. Most metals' empty p shells aren't projected on, so their neighbours' counts and shares take in part of that weight.", "These states are calculated without spin–orbit coupling, which would split Hf 5d."], "values": {"filled_shells": {"Hf 5d": {"electrons_per_atom": 3.1, "centre_eV": -1.85, "lower_mark_eV": -4.2, "upper_mark_eV": -0.4}, "Zr 4d": {"electrons_per_atom": 3.2, "centre_eV": -1.49, "lower_mark_eV": -3.0, "upper_mark_eV": -0.5}, "Cu 3d": {"electrons_per_atom": 9.6, "centre_eV": -3.64, "lower_mark_eV": -4.2, "upper_mark_eV": -2.6}}, "states_at_the_fermi_level_per_eV_per_atom": 0.67, "mean_states_per_eV_per_atom_in_ranges_from_the_fermi_level": {"−1.5 to 0 eV": 0.95, "−0.3 to 0 eV": 0.61, "0 to 0.3 eV": 1.03, "0 to 1.5 eV": 0.89}, "shares_at_the_fermi_level_percent": {"Hf 5d": 60, "Zr 4d": 14, "Cu 3d": 4, "the rest": 22}, "states_at_the_fermi_level_per_eV_per_atom_of_its_element": {"Hf 5d": 0.8, "Zr 4d": 0.38, "Cu 3d": 0.099}}, "structure": {"cell": {"a": 3.17, "c": 7.833}, "sites": [["Hf", "2g", 0, 0, 0.2825], ["Zr", "1c", 0.5, 0.5, 0], ["Cu", "1d", 0.5, 0.5, 0.5]], "relaxed_in": "r²SCAN", "starting_structure": "a calculated one from the Alexandria database"}, "ground_state": {"method": "r²SCAN", "program": "our DFT code", "energy_above_hull_meV_per_atom": 53, "magnetic_order": "none"}, "notes_on_the_results": {"notes": ["Within 1.5 eV of the Fermi level the density of states, per eV and atom and averaged over about 0.1 eV, is highest (1.28) at −1.00 eV. It stays above half of that from −2.83 to −0.18 eV, which reaches beyond those 1.5 eV. Within 1.5 eV of the Fermi level it is lowest (0.56) at −0.10 eV."]}, "run_times": {"this_property": ["Our DFT code, r²SCAN single point with density of states (4 atoms, 605 k-points, 3,969-point k-mesh for the density of states): 31 s on 4 vCPUs (AMD EPYC)."]}}